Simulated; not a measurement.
{"formula": "V3W4Mo", "space_group": "P4/mmm", "property": "optical response and colour of a metal", "method": {"name": "r²SCAN", "program": "dft", "known_error": "In our tests on 21 metals, its reflectance near 633 nm missed the measured one by 4 percentage points in the median, but by 19 to 28 in copper, TiN and AuAl₂, and in an earlier test by 38 in VN."}, "notes": ["The spectrum is that of independent particles, without local fields or spin–orbit coupling. The free electrons' damping isn't calculated, but taken as 0.1 eV. The transitions between bands are smeared by 0.1 eV, and their lifetimes, which would smooth peaks and dips, are left out.", "A reflectance is a flat surface's at normal incidence, and the colour is that of its mirror reflection in daylight. They and ε are means over polarisations. The film is free-standing and has that mean ε, and the sunlight is AM1.5G. The sphere is far smaller than the wavelength, and a value for a range is a mean over photon energy.", "The lowest plasmon is taken as the first energy at which ε₁ rises through zero with an ε₂ under 2, or under 5 if that zero is sharp. The strongest peak of energy loss can lie far higher. Over 8 eV ε₁ often grazes zero, so the plasmon can be many eV wide, and another zero could have counted. Its energy hasn't been tested against measurement."], "structure": {"cell": {"a": 3.091, "c": 12.357}, "sites": [["V", "1a", 0, 0, 0], ["V", "2g", 0, 0, 0.247], ["W", "2h", 0.5, 0.5, 0.1238], ["W", "2h", 0.5, 0.5, 0.3712], ["Mo", "1b", 0, 0, 0.5]], "relaxed_in": "r²SCAN", "starting_structure": "a calculated one from the Alexandria database"}, "values": {"unscreened_plasma_energy_of_free_electrons_eV": 7.0, "least_unscreened_plasma_energy_over_polarisations_eV": 6.63, "polarisation_of_plasmon_and_onset": "none, as they are those of the mean ε", "lowest_plasmon_eV": 16.18, "interband_onset_eV": null, "reflectance_percent": {"450 nm": 55, "550 nm": 56, "633 nm": 58, "650 nm": 59}, "permittivity_at_633_nm": {"ε1": -1.3, "ε2": 26}, "interband_ε2": {"0.5 eV": 41, "0.75 eV": 32, "1 eV": 31, "1.25 eV": 33, "1.5 eV": 30, "2 eV": 25, "3 eV": 21, "5 eV": 23}, "plasmonic_quality_−ε1/ε2_at_633_nm": 0.05, "colour_CIELAB": {"L*": 80, "a*": 2, "b*": 1, "C*": 2}, "sunlight_absorbed_by_an_opaque_piece_percent": 36, "daylight_through_a_10_nm_film_percent": 18, "width_of_hyperbolic_range_eV": 0.0, "absorption_of_a_small_sphere_in_water_um2_per_um3": {"400 to 700 nm": 11, "700 to 1350 nm": 4.2}, "mean_interband_ε2_from_800_to_2500_nm": 32}, "ground_state": {"method": "r²SCAN", "program": "dft", "energy_above_hull_meV_per_atom": 20, "magnetic_order": "none"}, "notes_on_the_results": {"notes": ["The free electrons' plasma energy is 7.00 eV (7.2 across c and 6.6 along c). The mean ε₁ first rises through zero at 2.13 eV, but with an ε₂ of 24 that is too damped to count as a plasmon. The lowest zero that is sharp, or has little loss, is the plasmon at 16.18 eV.", "Up to 8 eV, the mean ε₂ of the transitions between bands has a local peak of 24 at 4.9 eV. It is already over 1 at 0.3 eV, the lowest energy that is looked at, so no onset is given. A clear window, in which it stays under 1 just above the plasmon, is looked for only where the plasmon lies under 5 eV.", "The absorption of a small sphere of it in water has no strong, clear peak between 0.5 and 5 eV, but rises to 23 μm² per μm³ by 5 eV. The sphere's plasmon needs ε₁ near −3.5 and a small ε₂.", "From 3.97 eV to 4.41 eV, ε₁ is negative for one polarisation and positive for another, and that is the widest of several such stretches. But to count as hyperbolic it has to be larger in size than ε₂ in both, and no such range is 0.05 eV wide. Within that stretch it comes nearest at 4.23 eV, where ε is −1.0 + 19i across c and 1.0 + 19i along c."]}, "run_times": {"this_property": ["r²SCAN single point with independent-particle optics (8 atoms, 484 k-points, 242-point k-mesh for the optics, 133 bands, k·p interpolation between the k-points): 1.8 min on 4 vCPUs (AMD EPYC)."]}}